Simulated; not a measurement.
{"material": "amorphous Si₀.₇Ti₀.₃O₂ on InP", "family": "amorphous insulators on silicon, germanium and other cubic channels", "design": {"channel": "InP", "host": "Si", "guest": "Ti", "share": 0.3, "nitrogen": 0}, "what": "one cell of amorphous Si₀.₇Ti₀.₃O₂", "formula": "Ti11O74Si26", "method": "Quenched from the melt with the learned potential PET-MAD, which also gave the vibrations, and relaxed with its cell in r²SCAN (our DFT code). The gap with vibrations is from one snapshot, so its difference from the gap at rest is noisy. A gap is at Γ. It passes over one filled level for every 20 anions, and up to as many empty ones that are spread over fewer than ten atoms. The optical permittivity is from r²SCAN in VASP.", "check_against_measurements": {"summary": "This method failed its check, against internal photoemission from one group on 12 channels and photoemission from seven groups on silicon. Between channels, a change in the insulator's conduction edge over the channel's valence edge was 0.68 eV off (root mean square), where 0.5 was allowed and predicting no change gives 0.70. A change of insulator was 0.69 eV off for electrons, against 0.64, and 0.87 for holes, against 0.92. Without silica, both were about twice as far off as predicting no change. Against internal photoemission, the conduction edges of insulators other than silica lay 0.5 eV too low on silicon, on average, and 0.5 eV too high on germanium. Barriers for holes were 0.7 eV too high on average, and Al₂O₃'s and HfO₂'s on silicon 0.9 to 2.3 eV too high. Nine of the alloy channels weren't compared, SiGe among them. The channel's gap, which the barrier for electrons subtracts, is unchecked, as are the density, the permittivity and the bonds.", "properties": {}}, "caveats": ["By our own rule, a cell is partly crystallised if its cations' strongest Bragg peak is over half a perfect crystal's. Glassy ones have 0.15 to 0.4 of it, and some lie between.", "The hybrid's gaps of these glasses can miss those of real films by about 2 eV either way. Silica's is 9.9 eV against a measured 8.9 (Afanas'ev and Stesmans, 2000)."], "quench_ps": 13.8, "partly_crystallised": false, "density_g_cm3": 2.358, "optical_permittivity_zz": 2.469, "gap_ev": {"r2scan": 3.927, "hse06": 5.215, "dielectric_dependent_pbe0": 7.59, "dielectric_dependent_pbe0_with_vibrations": 7.359}, "cations": {"Si": {"anions_around": 4.0, "median_bond_angstrom": 1.618}, "Ti": {"anions_around": 4.818, "median_bond_angstrom": 1.837}}, "largest_force_left_ev_angstrom": 0.052, "structure_from_learned_potential": {"lattice_angstrom": [[11.97, 0.0, 0.0], [0.0, 11.97, 0.0], [0.0, 0.0, 11.97]], "sites_fractional": [["O", 0.3045, 0.384, 0.6903], ["O", 0.8638, 0.8573, 0.9818], ["O", 0.2221, 0.8339, 0.9447], ["Si", 0.3133, 0.2107, 0.291], ["O", 0.6068, 0.5568, 0.1817], ["Ti", 0.4389, 0.0512, 0.7529], ["Si", 0.6604, 0.0518, 0.7767], ["O", 0.8347, 0.5241, 0.2079], ["O", 0.0651, 0.1163, 0.4051], ["O", 0.2346, 0.2223, 0.5909], ["O", 0.8432, 0.6145, 0.6125], ["O", 0.6476, 0.5512, 0.5557], ["O", 0.0548, 0.3697, 0.5823], ["O", 0.1599, 0.7579, 0.3325], ["O", 0.3403, 0.1569, 0.4141], ["Ti", 0.7354, 0.4359, 0.1317], ["Si", 0.8077, 0.1103, 0.599], ["Ti", 0.1361, 0.6762, 0.7098], ["O", 0.9584, 0.7004, 0.268], ["Ti", 0.3428, 0.5312, 0.7323], ["O", 0.7013, 0.7048, 0.9634], ["Si", 0.3171, 0.9843, 0.2451], ["Si", 0.8502, 0.9851, 0.938], ["Si", 0.8331, 0.7382, 0.9286], ["O", 0.5847, 0.8624, 0.4354], ["O", 0.1784, 0.8634, 0.7265], ["O", 0.2352, 0.7817, 0.5452], ["O", 0.819, 0.3142, 0.0998], ["Si", 0.2946, 0.5023, 0.3465], ["O", 0.9733, 0.4411, 0.9033], ["O", 0.7398, 0.0185, 0.5297], ["O", 0.0883, 0.9371, 0.5209], ["Si", 0.4308, 0.497, 0.9862], ["O", 0.9898, 0.164, 0.2114], ["O", 0.9566, 0.0219, 0.863], ["O", 0.0205, 0.2467, 0.0007], ["Ti", 0.9281, 0.3374, 0.4973], ["O", 0.2656, 0.6025, 0.432], ["Si", 0.0222, 0.316, 0.8853], ["O", 0.0784, 0.6225, 0.8379], ["O", 0.0111, 0.7362, 0.6495], ["Si", 0.8344, 0.6458, 0.2682], ["O", 0.6021, 0.7511, 0.6366], ["O", 0.1954, 0.5505, 0.645], ["O", 0.927, 0.0695, 0.6525], ["Ti", 0.6191, 0.6936, 0.1383], ["Si", 0.4919, 0.8437, 0.3403], ["Si", 0.0931, 0.9858, 0.3939], ["Si", 0.6403, 0.5867, 0.9172], ["O", 0.8073, 0.8296, 0.5975], ["O", 0.0957, 0.5536, 0.0522], ["O", 0.1507, 0.3247, 0.8435], ["Ti", 0.6636, 0.8841, 0.5685], ["O", 0.4071, 0.299, 0.2588], ["Si", 0.0605, 0.216, 0.3123], ["Si", 0.051, 0.7968, 0.2606], ["O", 0.8434, 0.7395, 0.7952], ["O", 0.2877, 0.6953, 0.784], ["O", 0.3823, 0.7765, 0.384], ["O", 0.3813, 0.9104, 0.8004], ["O", 0.7035, 0.4873, 0.9811], ["O", 0.5175, 0.6089, 0.9823], ["O", 0.6317, 0.5828, 0.7833], ["O", 0.5948, 0.967, 0.6906], ["Si", 0.0158, 0.5629, 0.9434], ["Si", 0.2782, 0.8292, 0.8211], ["O", 0.2601, 0.4002, 0.4317], ["O", 0.8295, 0.4464, 0.4807], ["O", 0.4388, 0.9608, 0.2976], ["O", 0.5517, 0.104, 0.8386], ["O", 0.8404, 0.2208, 0.5291], ["Ti", 0.5037, 0.4094, 0.2168], ["O", 0.0088, 0.9133, 0.3167], ["Si", 0.2611, 0.7346, 0.419], ["Ti", 0.2285, 0.2261, 0.7566], ["O", 0.2843, 0.0029, 0.5797], ["O", 0.4221, 0.5094, 0.3062], ["O", 0.9488, 0.24, 0.7983], ["O", 0.2938, 0.9054, 0.1388], ["O", 0.3347, 0.1448, 0.8175], ["O", 0.8413, 0.0707, 0.0407], ["O", 0.4892, 0.4044, 0.0626], ["Ti", 0.9104, 0.1972, 0.0894], ["O", 0.4123, 0.4773, 0.8546], ["O", 0.7376, 0.9841, 0.8634], ["Si", 0.9866, 0.1113, 0.7655], ["O", 0.9924, 0.3202, 0.3633], ["Si", 0.3266, 0.1305, 0.5442], ["O", 0.0887, 0.8221, 0.1315], ["O", 0.9114, 0.6408, 0.9788], ["O", 0.3068, 0.5079, 0.0345], ["O", 0.4562, 0.5789, 0.6513], ["O", 0.121, 0.1172, 0.7531], ["Si", 0.2156, 0.5658, 0.1129], ["Si", 0.1951, 0.9031, 0.5944], ["Ti", 0.2023, 0.3941, 0.5712], ["Si", 0.7738, 0.5651, 0.5081], ["O", 0.4389, 0.1318, 0.6184], ["Si", 0.875, 0.7353, 0.663], ["O", 0.644, 0.3596, 0.2312], ["O", 0.7849, 0.6396, 0.395], ["O", 0.3187, 0.1103, 0.2007], ["O", 0.2129, 0.5118, 0.2367], ["O", 0.2182, 0.9719, 0.3395], ["O", 0.2591, 0.6937, 0.1146], ["Si", 0.2145, 0.8158, 0.0792], ["O", 0.7321, 0.1435, 0.709], ["O", 0.5349, 0.7789, 0.2277], ["Si", 0.5873, 0.6207, 0.6566], ["O", 0.755, 0.7275, 0.1935], ["O", 0.1855, 0.2549, 0.2813]]}, "structure_after_r2scan": {"lattice_angstrom": [[12.085, -0.299, -0.04], [-0.299, 12.171, 0.146], [-0.04, 0.146, 11.696]], "sites_fractional": [["O", 0.3017, 0.3879, 0.7007], ["O", 0.8737, 0.8546, 0.9833], ["O", 0.2214, 0.8223, 0.9445], ["Si", 0.3098, 0.2139, 0.2934], ["O", 0.5997, 0.5651, 0.1899], ["Ti", 0.4249, 0.065, 0.7739], ["Si", 0.6655, 0.0263, 0.7685], ["O", 0.8286, 0.5269, 0.206], ["O", 0.0669, 0.1096, 0.4081], ["O", 0.2333, 0.226, 0.6038], ["O", 0.8367, 0.6075, 0.6191], ["O", 0.6481, 0.5269, 0.5568], ["O", 0.0526, 0.3663, 0.5959], ["O", 0.1535, 0.7647, 0.3335], ["O", 0.3327, 0.1624, 0.4215], ["Ti", 0.7319, 0.4317, 0.1335], ["Si", 0.8187, 0.1021, 0.5927], ["Ti", 0.1395, 0.6711, 0.7001], ["O", 0.9534, 0.7003, 0.2721], ["Ti", 0.3451, 0.5367, 0.7303], ["O", 0.7145, 0.7015, 0.955], ["Si", 0.3172, 0.9912, 0.2428], ["Si", 0.8487, 0.9801, 0.9422], ["Si", 0.8455, 0.7386, 0.9239], ["O", 0.5872, 0.8637, 0.4224], ["O", 0.1736, 0.8529, 0.7256], ["O", 0.2386, 0.7845, 0.5425], ["O", 0.8067, 0.3095, 0.1057], ["Si", 0.2939, 0.5064, 0.3499], ["O", 0.9745, 0.4416, 0.904], ["O", 0.7594, 0.0095, 0.5166], ["O", 0.0829, 0.9233, 0.5159], ["Si", 0.4287, 0.5151, 0.9868], ["O", 0.9752, 0.165, 0.2209], ["O", 0.9509, 0.0281, 0.8649], ["O", 0.0063, 0.2499, 0.0088], ["Ti", 0.9306, 0.337, 0.501], ["O", 0.2556, 0.6067, 0.4255], ["Si", 0.0205, 0.3193, 0.8904], ["O", 0.0831, 0.6212, 0.8333], ["O", 0.0171, 0.7199, 0.6314], ["Si", 0.8287, 0.6452, 0.2677], ["O", 0.6201, 0.7327, 0.6126], ["O", 0.1996, 0.5478, 0.6422], ["O", 0.9415, 0.0784, 0.647], ["Ti", 0.6174, 0.6969, 0.1366], ["Si", 0.4905, 0.847, 0.3292], ["Si", 0.0924, 0.9828, 0.3898], ["Si", 0.6445, 0.588, 0.9154], ["O", 0.824, 0.8211, 0.5783], ["O", 0.0971, 0.5577, 0.054], ["O", 0.1514, 0.3295, 0.8586], ["Ti", 0.6795, 0.8728, 0.5529], ["O", 0.3997, 0.3107, 0.2687], ["Si", 0.0589, 0.2122, 0.3167], ["Si", 0.0459, 0.7979, 0.2583], ["O", 0.8623, 0.7468, 0.7881], ["O", 0.294, 0.6976, 0.7777], ["O", 0.3795, 0.7778, 0.3741], ["O", 0.372, 0.9187, 0.8018], ["O", 0.6941, 0.4857, 0.9839], ["O", 0.5266, 0.6189, 0.9826], ["O", 0.6315, 0.5799, 0.7799], ["O", 0.6167, 0.9386, 0.6781], ["Si", 0.0178, 0.5635, 0.9424], ["Si", 0.2763, 0.8247, 0.8193], ["O", 0.2549, 0.4043, 0.4366], ["O", 0.8376, 0.4451, 0.481], ["O", 0.4379, 0.9631, 0.2912], ["O", 0.5613, 0.0815, 0.8297], ["O", 0.8402, 0.2192, 0.5252], ["Ti", 0.4978, 0.4231, 0.2281], ["O", 0.0083, 0.9146, 0.3064], ["Si", 0.2583, 0.7372, 0.4134], ["Ti", 0.2317, 0.2365, 0.775], ["O", 0.2676, 0.0082, 0.5842], ["O", 0.4237, 0.518, 0.322], ["O", 0.9536, 0.2436, 0.7963], ["O", 0.286, 0.9174, 0.1333], ["O", 0.3401, 0.1625, 0.8434], ["O", 0.8345, 0.0639, 0.045], ["O", 0.4672, 0.4219, 0.0736], ["Ti", 0.8949, 0.195, 0.0965], ["O", 0.4193, 0.487, 0.8538], ["O", 0.7354, 0.967, 0.8686], ["Si", 0.9905, 0.1182, 0.7683], ["O", 0.0045, 0.3171, 0.3711], ["Si", 0.3153, 0.1343, 0.554], ["O", 0.0841, 0.8198, 0.1257], ["O", 0.9176, 0.6399, 0.9747], ["O", 0.3061, 0.5453, 0.0182], ["O", 0.4573, 0.5772, 0.641], ["O", 0.1251, 0.1254, 0.7714], ["Si", 0.2176, 0.5755, 0.1124], ["Si", 0.1897, 0.8978, 0.5911], ["Ti", 0.1988, 0.3929, 0.5786], ["Si", 0.7733, 0.5535, 0.5105], ["O", 0.4276, 0.1317, 0.6313], ["Si", 0.8829, 0.7295, 0.6523], ["O", 0.6341, 0.3669, 0.2348], ["O", 0.7787, 0.6318, 0.3962], ["O", 0.3251, 0.118, 0.2021], ["O", 0.223, 0.5047, 0.2301], ["O", 0.2184, 0.9763, 0.3389], ["O", 0.2542, 0.7029, 0.1341], ["Si", 0.2112, 0.8176, 0.0825], ["O", 0.7421, 0.1215, 0.7051], ["O", 0.5317, 0.7863, 0.2143], ["Si", 0.5921, 0.6083, 0.6469], ["O", 0.7547, 0.7291, 0.1926], ["O", 0.1827, 0.2483, 0.2761]]}, "run_times": ["r²SCAN and HSE06 on the channel's crystal in our DFT code (8 atoms): 28 s on 16 vCPUs (AMD EPYC).", "melt, quench and vibrations of the glass with PET-MAD, 6 runs (111 atoms): 951 to 2,157 s each on 4 vCPUs (AMD EPYC, Intel Xeon).", "r²SCAN relaxation of the glass in our DFT code, 6 runs (111 atoms): 108 to 285 s each on 16 vCPUs (AMD EPYC).", "levels of the glass in our DFT code, once with HSE06 and twice with dielectric-dependent PBE0, 6 runs (111 atoms): 272 to 908 s each on 16 vCPUs (AMD EPYC, Intel Xeon).", "melt and quench of the insulator on the channel with PET-MAD, 10 runs (250 atoms): 1,313 to 2,666 s each on 16 vCPUs (AMD EPYC).", "r²SCAN relaxation of the stack in our DFT code, 10 runs (250 atoms): 185 to 471 s each on 16 vCPUs (AMD EPYC, Intel Xeon)."]}